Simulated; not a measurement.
{"formula": "Nb2MnCo3", "space_group": "R-3m", "property": "magnetic ground state among collinear orders", "method": {"name": "r²SCAN", "program": "dft", "known_error": "On metals of V to Ni other than oxides and halides in our tests, it told rightly whether a magnet has a net moment or is an antiferromagnet in 82 of 96, made strong magnets' net moments 14% too large on average, and gave moments to 13 of 22 that have no magnetic order. Its competing phases and elements may have used any of our builds. Put on one zero, their energies agreed within 0.13 meV per atom in nine of ten, but about one magnetic run in fifty ended in another state."}, "notes": ["The moments are spins alone, and a site's is that within a sphere whose radius is about 0.4 of its atom's shortest bond.", "r²SCAN puts the magnetic metals Cr, Fe and Co too low in energy beside many of their compounds, so one that has been made can seem unstable, most of all where that element is among its competing phases.", "Plain r²SCAN's moments in the antiferromagnetic metals that we tested were about right where the measured ones are large, but 1 to 2 μB too high where those are about 2 μB or less. Plain r²SCAN also gives moments, small or large, to many metals that have no magnetic order."], "caution": "Some of these results are doubtful; see the notes after them.", "values": {"magnetic_order": "antiferromagnetic", "kind_of_order_is_decided_in_this_method": false, "net_moment_μB_per_formula_unit": 0.0, "site_moments_μB": {"Nb": [0.26, -0.26, 0.07, -0.07], "Mn": [2.71, -2.71], "Co": [1.44, -1.44, 1.33, -1.33]}, "list_of_orders": [{"order": "parallel spins", "energy_meV_per_magnetic_atom": 0}, {"order": "the ground state's order (spins opposed in 1/6 of the Co–Mn pairs at 2.40 Å and 1/3 of the Co–Co pairs at 2.42 Å)", "energy_meV_per_magnetic_atom": 5.3}, {"order": "parallel spins on Mn with Co opposed (0.6 μB on Co)", "energy_meV_per_magnetic_atom": 50}, {"order": "Co opposed to Mn (spins opposed in all of the Co–Mn pairs at 2.40 Å and none of the Co–Co pairs at 2.42 Å)", "energy_meV_per_magnetic_atom": 50}]}, "structure": {"cell": {"a": 4.859, "c": 11.618}, "sites": [["Nb", "6c", 0, 0, 0.3738], ["Mn", "3a", 0, 0, 0], ["Co", "9d", 0.5, 0, 0.5]], "relaxed_in": "r²SCAN", "starting_structure": "a calculated one from the Alexandria database"}, "ground_state": {"method": "r²SCAN", "program": "dft", "energy_above_hull_meV_per_atom": 122}, "notes_on_the_results": {"notes": ["By their coarse meshes of k-points, the list's energies can be several meV off.", "The magnetic order is undecided, since the lowest states are too close to rank with confidence. One of them has a net moment of 6.9 μB per formula unit, and the values are for another. Spins are opposed in 1/6 of the Co–Mn pairs at 2.39 Å and in 1/3 of the Co–Co pairs at 2.43 Å. The spins form (101) layers 2.0 Å apart, two up and two down.", "This is the lowest state found from 16 collinear starts. The list's distances and energies, per Mn or Co atom, are from rougher runs with fewer k-points, on the structure relaxed from parallel spins. With the two compared states relaxed and with the full k-points, this state lies 4.0 meV per Mn or Co atom below parallel spins. The list leaves out further states, from +74 up.", "In its magnetic order, a distortion strains the crystal by up to 1.7% and shifts atoms by up to 0.05 Å, which is averaged out in the structure that is given."]}}